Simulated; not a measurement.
{"formula": "Zn2TiO4", "space_group": "Fd-3m", "property": "lattice thermal conductivity", "of": {"temperature_K": 300}, "method": {"name": "the phonons' Boltzmann equation with three-phonon, four-phonon and isotope scattering, and wave-like tunnelling between branches, on forces from r²SCAN", "program": "The DFT code, phono3py 4.13 and FourPhonon 1.3, with our own scripts for the force constants", "known_error": "In our test of r²SCAN near 300 K on 44 crystals that are bonded in three dimensions, it lay typically 13% above single crystals' measured values and 50% above polycrystals', and one in ten was off by a factor of 2."}, "notes": ["The crystal is taken as perfectly ordered, and any mixing of its elements on one kind of site, as in a solid solution, would usually lower the conductivity, and greatly if their masses differ widely.", "The conductivity is a mean over directions, for the perfect lattice as it is at 0 K, whether or not that survives to this temperature.", "The force constants were fitted to the forces in 44 randomly displaced supercells, with Born charges found by perturbation theory with r²SCAN.", "The strongest bonds set the cubic forces' share, which says little of a loosely held atom.", "The carriers' medians are weighted by the heat that each mode carries, and that of the free path needn't be the product of the other two. These medians follow whichever modes still carry the heat, so more scattering can raise them.", "Branches are counted from the lowest at each wavevector.", "The phonons' mesh has 729 wavevectors, and a listed mode's share of the heat is that of all its equivalent wavevectors together. The modes nearest Γ also stand for the longer waves that the mesh misses, so their shares, and those of the lowest frequencies, depend on the mesh.", "Tunnelling between branches is in the conductivity, and is left out of the shares of the heat and of the medians.", "Wavevectors q are in the reciprocal axes of the conventional cell.", "The remaining notes are on the crystal's structure and ground state.", "In a wide-gap oxide of Ti, V, Nb, Ta, Mo or W, the gap in r²SCAN is typically 0 to 15% below the measured edge of absorption, by our tests."], "caution": "The crystal's structure or ground state is in some doubt; see the notes after the results.", "values": {"conductivity_W_per_m_K": 9.4, "isotopically_pure_conductivity_W_per_m_K": 9.5, "conductivity_in_100_nm_grains_W_per_m_K": 5.3, "frequency_below_which_heat_is_carried_in_100_nm_grains_cm-1": {"50%": 91, "90%": 277}, "percent_of_heat_by_the_lowest_three_branches_in_100_nm_grains": 65, "lattice_thermal_diffusivity_mm2_per_s": 3.1, "isochoric_heat_capacity_MJ_per_m3_K": 3.04, "heat_carriers": {"median_free_path_nm": 72, "median_speed_km_per_s": 3.7, "median_lifetime_ps": 15, "percent_of_heat_capacity_that_carries_half_the_heat": 0.4}, "frequency_below_which_heat_is_carried_cm-1": {"50%": 56, "90%": 181}, "percent_of_heat_by_frequency_cm-1": {"0 to 50": 30, "50 to 100": 47, "100 to 150": 10, "150 to 200": 5, "200 to 250": 2, "250 to 300": 2, "over 300": 4}, "percent_of_heat_by_branch": {"1": 21, "2": 34, "3": 26, "4": 2, "5": 1, "6": 3, "7 to 42": 13}, "modes_that_carry_the_most_heat": [{"branch": 3, "at": "q = (1/9, 1/9, 1/9)", "equivalent_wavevectors": 8, "frequency_cm-1": 56, "speed_km_per_s": 7.2, "lifetime_ps": 52, "percent_of_heat": 16.8}, {"branch": 1, "at": "q = (2/9, 0, 0)", "equivalent_wavevectors": 6, "frequency_cm-1": 34, "speed_km_per_s": 3.8, "lifetime_ps": 120, "percent_of_heat": 7.8}, {"branch": 2, "at": "q = (2/9, 0, 0)", "equivalent_wavevectors": 6, "frequency_cm-1": 34, "speed_km_per_s": 3.8, "lifetime_ps": 120, "percent_of_heat": 7.8}, {"branch": 2, "at": "q = (2/9, 2/9, 0)", "equivalent_wavevectors": 12, "frequency_cm-1": 48, "speed_km_per_s": 3.7, "lifetime_ps": 54, "percent_of_heat": 5.5}, {"branch": 3, "at": "q = (2/9, 2/9, 0)", "equivalent_wavevectors": 12, "frequency_cm-1": 87, "speed_km_per_s": 6.5, "lifetime_ps": 11, "percent_of_heat": 3.4}, {"branch": 2, "at": "q = (1/3, 1/9, 1/9)", "equivalent_wavevectors": 24, "frequency_cm-1": 53, "speed_km_per_s": 3.4, "lifetime_ps": 21, "percent_of_heat": 3.3}, {"branch": 3, "at": "q = (1/3, 1/9, 1/9)", "equivalent_wavevectors": 24, "frequency_cm-1": 100, "speed_km_per_s": 6.3, "lifetime_ps": 6.0, "percent_of_heat": 3.1}, {"branch": 2, "at": "q = (1/9, 1/9, 1/9)", "equivalent_wavevectors": 8, "frequency_cm-1": 25, "speed_km_per_s": 3.2, "lifetime_ps": 39, "percent_of_heat": 2.5}], "heat_capacity_weighted_anharmonic_linewidth_percent_of_frequency": 3.3, "cubic_forces_at_classical_thermal_displacements_percent_of_harmonic": 17, "four_phonon_percent_of_heat_carrying_phonons_scattering": 9, "tunnelling_percent_of_conductivity": 8}, "structure": {"origin_choice": 2, "cell": {"a": 8.436}, "sites": [["Zn", "16c", 0, 0, 0], ["Ti", "8b", 0.375, 0.375, 0.375], ["O", "32e", 0.2491, 0.2491, 0.2491]], "relaxed_in": "r²SCAN", "starting_structure": "a calculated one from the Open Quantum Materials Database"}, "ground_state": {"method": "r²SCAN", "program": "dft", "energy_above_hull_meV_per_atom": 52, "magnetic_order": "none"}, "notes_on_the_results": {"notes": ["The conductivity would be 9% higher without four-phonon scattering, and 1% higher in the relaxation-time approximation.", "Our own correction for the longest sound waves, which phono3py's mesh samples poorly, gives 17% of the conductivity.", "The grains' walls are taken to scatter every phonon. The conductivity in grains includes 0.73 W/(m K) of tunnelling, which was calculated again with the walls' scattering added to the modes' widths.", "Tunnelling isn't calculated again for the mean values without four-phonon scattering and with one isotope of each element, but is held at 0.74 W/(m K).", "By the fitted force constants, the lowest optical mode at Γ is 108 cm⁻¹, with 95% of its kinetic energy on Zn; and the lowest mode of the waves that double the cell, at L, is 97 cm⁻¹, moving the atoms mostly across the wavevector, with 75% of its kinetic energy on Zn and 17% on O. A mode can be low because its atoms are heavy, so these shares needn't show which atom is held most loosely.", "A separate calculation of its harmonic spectrum, by frozen waves, found no imaginary mode at its own wavevectors.", "The remaining notes are on the crystal's structure and ground state.", "Another structure of this formula, a measured one (COD 1544334) in space group P4_322, lies 39 meV per atom below the crystal."]}, "run_times": {"this_property": ["Drawing of randomly displaced supercells: 2 s on 4 vCPUs (Intel Xeon).", "r²SCAN single point, 40 runs: from 11 s (42 atoms, 4 k-points) to 30 s (56 atoms, 2×2×2 k-mesh) on 4 vCPUs, summing to 13 min.", "r²SCAN single point, 8 runs (70 atoms): from 10 s to 15 s (both of those: 2×2×2 k-mesh) on 16 vCPUs (AMD EPYC), summing to 1.7 min.", "r²SCAN DFPT permittivity and Born charges with their ground state (14 atoms, 4×4×4 k-mesh, further k-points of its own for the field's response): 16 s on 4 vCPUs (AMD EPYC).", "phono3py and FourPhonon, phonon Boltzmann transport with three-phonon scattering and randomly sampled four-phonon processes, after a fit of force constants to given forces (14 atoms, 729 three-phonon q-points): 1.7 min on 16 vCPUs (AMD EPYC).", "Together these used 1.8 vCPU-hours."]}}